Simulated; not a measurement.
{"formula": "YBiTe3", "space_group": "P2_1/m", "property": "phonon spectrum", "method": {"name": "harmonic phonons by finite displacements in r²SCAN+rVV10", "program": "The DFT code for the forces and phonopy 4.13 for the interpolation, with our own scripts for the force constants and sums", "known_error": "In our tests of r²SCAN on insulators without moments, the highest optical frequency at Γ, without any longitudinal shift, was typically 1.3% from the measured one (91 crystals) and the entropy at 298 K 1.2% (62), with nine in ten within about 6 and 4%, but one soft polar mode was 30% too low."}, "notes": ["The force constants are from frozen waves at 8 distinct wavevectors, on a superlattice that is at least 8 Å across.", "The LO–TO splitting is from Born charges and ε∞ found by perturbation theory with r²SCAN.", "The optical frequencies at Γ are without the shift of the longitudinal modes.", "On a superlattice under 10 Å across the displacements may be off by 5% or more, since it has few of the long waves on which they rest.", "The sums over the modes are given whether or not the crystal survives to each temperature, and leave out anharmonicity and thermal expansion.", "An instability between the calculated wavevectors could be missed, as could a weak one to a uniform strain.", "The Debye temperature is that of a Debye spectrum with the same mean frequency, and can lie far from the usual one, which rests on the sound waves.", "The dispersion's lines are in the reciprocal axes of the conventional cell, and run from Γ up to the wave that doubles the primitive cell. A point with * is interpolated, which is least sure for the lowest branches, and can make a real mode imaginary. At ζ = 0 the longitudinal modes have their shift for that direction. On a superlattice under 10 Å across, a low mode with * can be off by half or more, as one was in our test of HfVGe.", "Wavevectors q are in the reciprocal axes of the conventional cell.", "The vibrations are calculated without spin–orbit coupling, which can shift them with such heavy atoms.", "The remaining notes are on the crystal's structure and ground state.", "The ground state's two gaps alone don't show whether spin–orbit coupling has inverted the bands.", "Without spin–orbit coupling, the gap in r²SCAN+rVV10 of a compound of Pb, Bi or Po can be far wider than the real one, as it is in PbTe and Bi₂Te₃.", "With spin–orbit coupling a gap in r²SCAN+rVV10 is usually too narrow, unless the bands are inverted, so it needn't be nearer the real one than the gap without."], "caution": "The crystal's structure or ground state is in some doubt; see the notes after the results.", "structure": {"cell": {"a": 7.573, "b": 4.362, "c": 11.111, "beta": 101.67}, "sites": [["Y", "2e", 0.2341, 0.25, 0.4897], ["Bi", "2e", 0.3564, 0.25, 0.8558], ["Te", "2e", 0.5407, 0.25, 0.3454], ["Te", "2e", 0.7558, 0.25, 0.9869], ["Te", "2e", 0.9704, 0.25, 0.6698]], "relaxed_in": "r²SCAN+rVV10", "starting_structure": "a calculated one from the Alexandria database"}, "values": {"has_imaginary_modes": false, "highest_frequency_cm-1": 198, "optical_frequencies_at_gamma_cm-1": [34, 35, 40, 48, 57, 58, 62, 72, 83, 89, 92, 93, 94, 103, 104, 105, 107, 118, 121, 135, 136, 136, 138, 143, 151, 180, 183], "highest_longitudinal_frequency_at_gamma_cm-1": 198, "frequencies_at_zone_boundary_cm-1": {"q = (1/2, 0, 1/2)": [19, 20, 28, 35, 39, 44, 50, 54, 59, 63, 74, 75, 90, 92, 93, 99, 104, 106, 106, 107, 121, 122, 136, 136, 137, 140, 154, 158, 176, 180], "q = (0, 0, 1/2)": [20, 22, 22, 26, 36, 45, 45, 52, 59, 61, 78, 79, 90, 92, 92, 105, 105, 106, 106, 117, 122, 123, 135, 136, 136, 141, 142, 150, 178, 198], "q = (1/2, 0, 0)": [23, 24, 33, 36, 39, 39, 48, 52, 60, 62, 69, 83, 89, 92, 94, 97, 105, 107, 107, 110, 117, 121, 136, 137, 138, 141, 156, 156, 178, 182], "q = (1/2, 1/2, 0)": [36, 36, 48, 48, 52, 52, 64, 64, 65, 65, 81, 81, 89, 89, 98, 98, 106, 106, 110, 110, 119, 119, 129, 129, 137, 137, 145, 145, 178, 178], "q = (1/2, 1/2, 1/2)": [36, 36, 45, 45, 54, 54, 60, 60, 70, 70, 82, 82, 89, 89, 97, 97, 105, 105, 110, 110, 118, 118, 130, 130, 137, 137, 145, 145, 179, 179], "q = (0, 1/2, 0)": [38, 38, 46, 46, 50, 50, 65, 65, 72, 72, 81, 81, 90, 90, 98, 98, 108, 108, 109, 109, 115, 115, 128, 128, 144, 144, 151, 151, 170, 170], "q = (0, 1/2, 1/2)": [38, 38, 44, 44, 54, 54, 62, 62, 72, 72, 81, 81, 91, 91, 97, 97, 107, 107, 111, 111, 115, 115, 129, 129, 144, 144, 150, 150, 170, 170]}, "dispersion_cm-1": {"(ζ, 0, 0)": {"ζ = 0": [0, 0, 0, 34, 35, 40, 49, 57, 60, 62, 72, 83, 89, 92, 94, 95, 104, 105, 105, 107, 118, 121, 135, 136, 138, 142, 151, 167, 180, 188], "ζ = 1/4*": [16, 18, 26, 35, 37, 43, 46, 52, 58, 66, 71, 82, 89, 91, 94, 98, 104, 104, 107, 108, 118, 121, 136, 136, 138, 142, 150, 165, 179, 185], "ζ = 1/2": [23, 24, 33, 36, 39, 39, 48, 52, 60, 62, 69, 83, 89, 92, 94, 97, 105, 107, 107, 110, 117, 121, 136, 137, 138, 141, 156, 156, 178, 182]}, "(0, ζ, 0)": {"ζ = 0": [0, 0, 0, 34, 40, 40, 48, 57, 58, 62, 72, 83, 92, 93, 94, 98, 103, 104, 105, 113, 118, 121, 136, 136, 138, 143, 151, 168, 180, 183], "ζ = 1/4*": [22, 28, 34, 46, 47, 54, 54, 61, 67, 79, 80, 82, 90, 92, 94, 95, 102, 104, 110, 115, 115, 118, 132, 133, 141, 147, 151, 164, 167, 172], "ζ = 1/2": [38, 38, 46, 46, 50, 50, 65, 65, 72, 72, 81, 81, 90, 90, 98, 98, 108, 108, 109, 109, 115, 115, 128, 128, 144, 144, 151, 151, 170, 170]}, "(0, 0, ζ)": {"ζ = 0": [0, 0, 0, 34, 35, 40, 50, 57, 62, 68, 72, 83, 89, 92, 94, 99, 104, 105, 107, 117, 118, 126, 135, 136, 136, 138, 145, 151, 180, 197], "ζ = 1/4*": [12, 13, 21, 30, 31, 43, 48, 56, 61, 62, 75, 82, 90, 91, 93, 102, 104, 105, 107, 117, 120, 125, 135, 136, 136, 140, 144, 151, 179, 197], "ζ = 1/2": [20, 22, 22, 26, 36, 45, 45, 52, 59, 61, 78, 79, 90, 92, 92, 105, 105, 106, 106, 117, 122, 123, 135, 136, 136, 141, 142, 150, 178, 198]}}, "density_of_states": {"bin_width_cm-1": 10, "percent_of_modes": [0, 1, 3, 7, 7, 6, 7, 6, 5, 11, 10, 8, 4, 8, 6, 3, 3, 5, 0, 0]}, "mean_frequency_cm-1": 96, "mean_frequency_by_element_cm-1": {"Y": 128, "Bi": 71, "Te": 94}, "debye_temperature_of_the_mean_frequency_K": 184, "widest_gap_cm-1": 0, "zero_point_energy_meV_per_atom": 17.9, "vibrational_free_energy_meV_per_atom": {"50 K": 16, "100 K": 8, "200 K": -24, "298 K": -68, "600 K": -246, "1000 K": -542}, "vibrational_entropy_J_per_K_mol_atoms": {"50 K": 9.7, "100 K": 22.0, "200 K": 37.7, "298 K": 47.4, "600 K": 64.6, "1000 K": 77.3}, "isochoric_heat_capacity_J_per_K_mol_atoms": {"50 K": 14.0, "100 K": 20.9, "200 K": 23.8, "298 K": 24.4, "600 K": 24.8, "1000 K": 24.9}, "isochoric_specific_heat_at_298_K_J_per_g_K": 0.179, "mean_on_site_force_constant_N_per_m": {"Y": 97, "Bi": 79, "Te": 75}, "rms_displacement_along_one_axis_at_298_K_Å": {"Y": 0.114, "Bi": 0.133, "Te": 0.118}, "rms_displacement_along_one_axis_at_0_K_Å": {"Y": 0.044, "Bi": 0.04, "Te": 0.042}, "rms_displacement_by_axis_at_298_K_Å": {"Y": {"a": 0.107, "b": 0.105, "c": 0.128}, "Bi": {"a": 0.145, "b": 0.124, "c": 0.134}, "Te": {"a": 0.116, "b": 0.111, "c": 0.125}}}, "ground_state": {"method": "r²SCAN+rVV10", "program": "dft", "energy_above_hull_meV_per_atom": 32, "magnetic_order": "none"}, "notes_on_the_results": {"notes": ["The zone's boundary is listed only where a wave doubles the cell. The softest mode there has 54% of its kinetic energy on Bi and 40% on Te, and moves the atoms mostly along b. Bi moves furthest.", "The spectrum has no gap wider than 6 cm⁻¹.", "The remaining notes are on the crystal's structure and ground state.", "Another structure of this formula, one from the Materials Project in space group R3m, lies 6 meV per atom below the crystal."]}, "run_times": {"this_property": ["r²SCAN+rVV10 single point (10 atoms, 96 k-points): 35 s on 4 vCPUs (Intel Xeon).", "r²SCAN+rVV10 single point, 82 runs: from 9 s (10 atoms, 96 k-points) to 82 s (20 atoms, 48 k-points) on 16 vCPUs, summing to 37 min.", "r²SCAN DFPT permittivity and Born charges with their ground state (10 atoms, 72 k-points, 270-point k-mesh for the density and further k-points of its own for the field's response): 2.5 min on 16 vCPUs (Intel Xeon).", "phonopy, phonon spectrum and thermal properties from given force constants (10 atoms): 3 s on 4 vCPUs (AMD EPYC).", "phonopy, phonon density of states from given force constants (10 atoms): 3 s on 4 vCPUs (AMD EPYC).", "phonopy, phonon dispersion from given force constants (10 atoms): 2 s on 4 vCPUs (AMD EPYC).", "Together these used 11 vCPU-hours."]}}